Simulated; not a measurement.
{"formula": "Sr4N2Te", "space_group": "Cmcm", "property": "phonon spectrum", "method": {"name": "harmonic phonons by finite displacements in r²SCAN+rVV10", "program": "Our DFT code for the forces and phonopy 4.13 for the interpolation, with our own scripts for the force constants and sums", "known_error": "In our tests of r²SCAN, 11 of 136 crystals with a measured structure had an imaginary mode, and in 7 crystals whose lowest mode was at 20i to 73i cm⁻¹, VASP's lay within 9 cm⁻¹ of it."}, "notes": ["The force constants are from frozen waves at 6 distinct wavevectors, on a superlattice that is at least 8 Å across.", "The LO–TO splitting is from Born charges and ε∞ found by perturbation theory in our DFT code with r²SCAN.", "The optical frequencies at Γ are without the shift of the longitudinal modes.", "The zone's boundary is listed only where a wave doubles the cell.", "The dispersion's lines are in the reciprocal axes of the conventional cell, and run from Γ up to the wave that doubles the primitive cell. A point with * is interpolated, which is least sure for the lowest branches, and can make a real mode imaginary. At ζ = 0 the longitudinal modes have their shift for that direction. On a superlattice under 10 Å across, a low mode with * can be off by half or more, as one was in our test of HfVGe.", "A negative frequency is an imaginary one.", "Wavevectors q are in the reciprocal axes of the conventional cell. After ≡ comes the shortest equivalent one.", "The values leave out spin–orbit coupling.", "The remaining notes are on the crystal's structure and ground state.", "Without spin–orbit coupling, a narrow gap in r²SCAN+rVV10 of a compound of Sb, Te, Hg or Tl can be too wide as well as too narrow."], "caution": "Some of these results are doubtful; see the notes after them.", "structure": {"cell": {"a": 4.074, "b": 13.152, "c": 13.29}, "sites": [["Sr", "4a", 0, 0, 0], ["Sr", "4c", 0, 0.4219, 0.25], ["Sr", "8f", 0, 0.2624, 0.5972], ["N", "8f", 0, 0.3601, 0.0665], ["Te", "4c", 0, 0.1086, 0.25]], "relaxed_in": "r²SCAN+rVV10", "starting_structure": "a calculated one from the Alexandria database"}, "values": {"has_imaginary_modes": true, "most_imaginary_frequency_cm-1": -45, "most_imaginary_at": "q = (1, 0, 0) ≡ (0, 1, 0)", "highest_frequency_cm-1": 444, "optical_frequencies_at_gamma_cm-1": [-41, -36, 55, 58, 59, 63, 80, 88, 89, 92, 98, 111, 115, 116, 121, 125, 127, 129, 129, 135, 140, 142, 147, 159, 170, 181, 188, 188, 190, 195, 197, 249, 254, 306, 307, 339, 369, 397, 439], "highest_longitudinal_frequency_at_gamma_cm-1": 444, "frequencies_at_zone_boundary_cm-1": {"q = (1, 0, 0) ≡ (0, 1, 0)": [-45, -35, 27, 45, 51, 54, 65, 66, 72, 72, 77, 80, 86, 107, 107, 110, 117, 117, 124, 127, 130, 134, 138, 138, 149, 160, 162, 169, 179, 184, 190, 193, 201, 206, 224, 248, 322, 346, 371, 376, 389, 434], "q = (1, 0, 1/2) ≡ (0, 1, 1/2)": [-41, -41, 31, 31, 54, 54, 68, 68, 74, 74, 76, 76, 101, 101, 113, 113, 115, 115, 119, 119, 128, 128, 135, 135, 160, 160, 164, 164, 181, 181, 193, 193, 204, 204, 232, 232, 338, 338, 368, 368, 418, 418], "q = (0, 0, 1/2)": [-38, -38, 31, 31, 31, 31, 52, 52, 79, 79, 80, 80, 100, 100, 109, 109, 123, 123, 124, 124, 133, 133, 138, 138, 147, 147, 162, 162, 185, 185, 189, 189, 196, 196, 250, 250, 308, 308, 382, 382, 433, 433], "q = (1/2, 1/2, 0)": [46, 56, 65, 66, 72, 78, 78, 81, 85, 92, 99, 102, 103, 104, 113, 118, 121, 126, 126, 126, 133, 136, 146, 157, 159, 163, 175, 176, 182, 190, 215, 216, 262, 265, 273, 285, 290, 323, 350, 367, 384, 392], "q = (1/2, 1/2, 1/2)": [51, 51, 66, 66, 76, 76, 78, 78, 86, 86, 101, 101, 106, 106, 117, 117, 121, 121, 125, 125, 134, 134, 151, 151, 161, 161, 178, 178, 184, 184, 216, 216, 264, 264, 274, 274, 310, 310, 361, 361, 387, 387]}, "dispersion_cm-1": {"(ζ, 0, 0)": {"ζ = 0": [-36, 0, 0, 0, 55, 55, 58, 59, 63, 81, 89, 91, 92, 98, 111, 115, 116, 121, 125, 127, 129, 131, 135, 140, 142, 147, 159, 170, 181, 187, 190, 195, 197, 249, 254, 306, 307, 339, 339, 369, 397, 439], "ζ = 1/2*": [60, 61, 62, 63, 68, 75, 78, 78, 86, 88, 97, 100, 102, 104, 118, 120, 124, 126, 127, 128, 128, 136, 143, 156, 160, 164, 175, 176, 186, 186, 215, 217, 266, 269, 271, 278, 291, 320, 354, 365, 388, 389], "ζ = 1": [-45, -35, 27, 45, 51, 54, 65, 66, 72, 72, 77, 80, 86, 107, 107, 110, 117, 117, 124, 127, 130, 134, 138, 138, 149, 160, 162, 169, 179, 184, 190, 193, 201, 206, 224, 248, 322, 346, 371, 376, 389, 434]}, "(0, ζ, 0)": {"ζ = 0": [-41, -36, 0, 0, 0, 55, 58, 59, 63, 81, 88, 89, 97, 101, 115, 116, 119, 121, 125, 127, 129, 129, 135, 140, 144, 147, 159, 181, 181, 187, 188, 190, 195, 197, 249, 306, 307, 339, 353, 369, 397, 444], "ζ = 1/2*": [-43, -35, 29, 32, 40, 45, 62, 62, 64, 80, 84, 84, 93, 99, 108, 114, 116, 117, 125, 129, 133, 136, 137, 139, 146, 158, 159, 170, 182, 186, 187, 191, 197, 203, 237, 275, 317, 339, 368, 371, 394, 437], "ζ = 1": [-45, -35, 27, 45, 51, 54, 65, 66, 72, 72, 77, 80, 86, 107, 107, 110, 117, 117, 124, 127, 130, 134, 138, 138, 149, 160, 162, 169, 179, 184, 190, 193, 201, 206, 224, 248, 322, 346, 371, 376, 389, 434]}, "(0, 0, ζ)": {"ζ = 0": [-41, -36, 0, 0, 0, 56, 58, 59, 63, 81, 88, 92, 98, 99, 111, 115, 116, 121, 125, 127, 129, 129, 135, 140, 142, 147, 160, 170, 181, 187, 188, 190, 195, 197, 249, 254, 306, 307, 369, 397, 425, 439], "ζ = 1/4*": [-40, -37, 16, 16, 27, 45, 46, 70, 71, 72, 86, 88, 100, 100, 107, 114, 119, 122, 124, 126, 130, 134, 135, 139, 142, 148, 159, 167, 183, 187, 189, 190, 195, 197, 249, 253, 307, 308, 373, 392, 428, 438], "ζ = 1/2": [-38, -38, 31, 31, 31, 31, 52, 52, 79, 79, 80, 80, 100, 100, 109, 109, 123, 123, 124, 124, 133, 133, 138, 138, 147, 147, 162, 162, 185, 185, 189, 189, 196, 196, 250, 250, 308, 308, 382, 382, 433, 433]}}, "density_of_states": {"bin_width_cm-1": 25, "percent_of_modes": [1, 5, 11, 12, 14, 13, 9, 7, 4, 4, 4, 2, 3, 2, 4, 4, 1, 0], "percent_imaginary": 1.0}, "mean_frequency_cm-1": null, "zero_point_energy_meV_per_atom": null, "vibrational_entropy_J_per_K_mol_atoms": null, "isochoric_heat_capacity_J_per_K_mol_atoms": null}, "ground_state": {"method": "r²SCAN+rVV10", "program": "our DFT code", "energy_above_hull_meV_per_atom": 82, "magnetic_order": "none"}, "notes_on_the_results": {"notes": ["There are imaginary modes at 4 of the 6 wavevectors that were calculated. The lowest calculated mode is 45i cm⁻¹ at the zone-boundary point q = (1, 0, 0) ≡ (0, 1, 0). It has 90% of its kinetic energy on Sr, and moves the atoms mostly along a. Sr moves furthest. So the crystal would distort at 0 K, unless zero-point motion prevents it. Heat can make such a structure stable, which harmonic phonons can't show.", "The sums over the modes don't count as values, since they need every mode to be real. With every imaginary mode, which is 1.0% of all, taken as a real one of the same size, the sums over the zone give a mean frequency of 164 cm⁻¹, a zero-point energy of 30.5 meV per atom, and at 298 K an entropy of 36.5 and a heat capacity of 23.3 J/(K·mol of atoms)."]}, "run_times": {"this_property": ["Our DFT code, r²SCAN+rVV10 single point, 63 runs: from 15 s (14 atoms, 192 k-points) to 2.0 min (28 atoms, 96 k-points) on 16 vCPUs, summing to 63 min.", "Our DFT code, r²SCAN DFPT permittivity and Born charges with their ground state (14 atoms, 108 k-points, further k-points of its own for the field's response): 72 s on 16 vCPUs (Intel Xeon).", "phonopy, phonon spectrum and thermal properties from given force constants (14 atoms): 2 s on 4 vCPUs (AMD EPYC).", "phonopy, phonon density of states from given force constants (14 atoms): 2 s on 4 vCPUs (AMD EPYC).", "phonopy, phonon dispersion from given force constants (14 atoms): 2 s on 4 vCPUs (AMD EPYC).", "Together these used 17 vCPU-hours."]}}